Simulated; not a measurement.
{"formula": "ZnTiN2", "space_group": "I-42d", "property": "lattice thermal conductivity", "of": {"temperature_K": 600}, "method": {"name": "the phonons' Boltzmann equation with three-phonon, four-phonon and isotope scattering, and wave-like tunnelling between branches, on forces from r²SCAN", "program": "The DFT code, phono3py 4.13 and FourPhonon 1.3, with our own scripts for the force constants", "known_error": "In our test of r²SCAN near 300 K on 44 crystals that are bonded in three dimensions, it lay typically 13% above single crystals' measured values and 50% above polycrystals', and one in ten was off by a factor of 2."}, "notes": ["The crystal is taken as perfectly ordered, and any mixing of its elements on one kind of site, as in a solid solution, would usually lower the conductivity, and greatly if their masses differ widely.", "The conductivity is a mean over directions, for the perfect lattice as it is at 0 K, whether or not that survives to this temperature.", "The force constants were fitted to the forces in 140 randomly displaced supercells, with Born charges found by perturbation theory with r²SCAN.", "The strongest bonds set the cubic forces' share, which says little of a loosely held atom.", "The carriers' medians are weighted by the heat that each mode carries, and that of the free path needn't be the product of the other two. These medians follow whichever modes still carry the heat, so more scattering can raise them.", "Branches are counted from the lowest at each wavevector.", "The phonons' mesh has 1,210 wavevectors, and a listed mode's share of the heat is that of all its equivalent wavevectors together. The modes nearest Γ also stand for the longer waves that the mesh misses, so their shares, and those of the lowest frequencies, depend on the mesh.", "Tunnelling between branches is in the conductivity, and is left out of the shares of the heat and of the medians.", "The grains' walls are taken to scatter every phonon. The values by axis within one grain have the bulk crystal's tunnelling.", "Wavevectors q are in the reciprocal axes of the conventional cell.", "The remaining notes are on the crystal's structure and ground state.", "The gap in r²SCAN is typically 20 to 30% too narrow, by our tests."], "structure": {"cell": {"a": 4.576, "c": 9.133}, "sites": [["Zn", "4a", 0, 0, 0], ["Ti", "4b", 0, 0, 0.5], ["N", "8d", 0.2726, 0.25, 0.125]], "relaxed_in": "r²SCAN", "starting_structure": "a calculated one from the Alexandria database"}, "values": {"conductivity_W_per_m_K": 13, "conductivity_by_axis_W_per_m_K": {"a": 12, "b": 12, "c": 14}, "isotopically_pure_conductivity_W_per_m_K": 13, "conductivity_in_100_nm_grains_W_per_m_K": 7.1, "conductivity_by_axis_within_one_100_nm_grain_W_per_m_K": {"a": 6.8, "b": 6.8, "c": 7.8}, "frequency_below_which_heat_is_carried_in_100_nm_grains_cm-1": {"50%": 90, "90%": 213}, "percent_of_heat_by_the_lowest_three_branches_in_100_nm_grains": 82, "lattice_thermal_diffusivity_mm2_per_s": 4.0, "isochoric_heat_capacity_MJ_per_m3_K": 3.17, "heat_carriers": {"median_free_path_nm": 69, "median_speed_km_per_s": 3.6, "median_lifetime_ps": 18, "percent_of_heat_capacity_that_carries_half_the_heat": 0.8}, "frequency_below_which_heat_is_carried_cm-1": {"50%": 71, "90%": 147}, "percent_of_heat_by_frequency_cm-1": {"0 to 25": 4, "25 to 50": 27, "50 to 75": 22, "75 to 100": 23, "100 to 125": 12, "125 to 150": 2, "150 to 175": 2, "175 to 200": 1, "200 to 225": 2, "over 225": 5}, "percent_of_heat_by_branch": {"1": 36, "2": 33, "3": 20, "4": 0, "5": 1, "6": 1, "7 to 24": 8}, "modes_that_carry_the_most_heat": [{"branch": 3, "at": "q = (1/11, 0, 0)", "equivalent_wavevectors": 4, "frequency_cm-1": 44, "speed_km_per_s": 6.6, "lifetime_ps": 64, "percent_of_heat": 5.8}, {"branch": 1, "at": "q = (1/11, 0, 0)", "equivalent_wavevectors": 4, "frequency_cm-1": 21, "speed_km_per_s": 3.4, "lifetime_ps": 150, "percent_of_heat": 3.6}, {"branch": 2, "at": "q = (1/11, 0, 0)", "equivalent_wavevectors": 4, "frequency_cm-1": 28, "speed_km_per_s": 4.1, "lifetime_ps": 93, "percent_of_heat": 3.2}, {"branch": 3, "at": "q = (1/11, 0, 1/5)", "equivalent_wavevectors": 8, "frequency_cm-1": 71, "speed_km_per_s": 6.9, "lifetime_ps": 18, "percent_of_heat": 3.2}, {"branch": 2, "at": "q = (1/11, 0, 1/5)", "equivalent_wavevectors": 8, "frequency_cm-1": 43, "speed_km_per_s": 4.2, "lifetime_ps": 36, "percent_of_heat": 2.5}, {"branch": 2, "at": "q = (2/11, 1/11, 1/5)", "equivalent_wavevectors": 16, "frequency_cm-1": 57, "speed_km_per_s": 3.6, "lifetime_ps": 27, "percent_of_heat": 1.9}, {"branch": 3, "at": "q = (0, 0, 1/5)", "equivalent_wavevectors": 2, "frequency_cm-1": 50, "speed_km_per_s": 6.7, "lifetime_ps": 37, "percent_of_heat": 1.9}, {"branch": 1, "at": "q = (0, 0, 1/5)", "equivalent_wavevectors": 2, "frequency_cm-1": 29, "speed_km_per_s": 4.0, "lifetime_ps": 100, "percent_of_heat": 1.9}], "heat_capacity_weighted_anharmonic_linewidth_percent_of_frequency": 2.5, "cubic_forces_at_classical_thermal_displacements_percent_of_harmonic": 23, "four_phonon_percent_of_heat_carrying_phonons_scattering": 9, "tunnelling_percent_of_conductivity": 2}, "ground_state": {"method": "r²SCAN", "program": "dft", "energy_above_hull_meV_per_atom": 11, "magnetic_order": "none"}, "notes_on_the_results": {"notes": ["The conductivity would be 10% higher without four-phonon scattering, and unchanged in the relaxation-time approximation.", "Our own correction for the longest sound waves, which phono3py's mesh samples poorly, gives 13% of the conductivity.", "Tunnelling isn't calculated again for the mean values without four-phonon scattering, with one isotope of each element and in grains, but is held at 0.31 W/(m K).", "By the fitted force constants, the lowest optical mode at Γ is 158 cm⁻¹, moving the atoms mostly perpendicular to c, with 90% of its kinetic energy on Zn; and the lowest mode of the waves that double the cell, at q = (1/2, 0, 1/2), is 114 cm⁻¹, moving the atoms mostly along c, with 88% of its kinetic energy on Zn.", "A separate calculation of its harmonic spectrum, by frozen waves, found no imaginary mode at its own wavevectors.", "The remaining notes are on the crystal's structure and ground state.", "The crystal lies 11 meV per atom above another structure of this formula, one from the Materials Project in space group Pna2_1."]}, "run_times": {"this_property": ["Drawing of randomly displaced supercells: 1 s on 4 vCPUs (AMD EPYC).", "r²SCAN single point, 142 runs: from 8 s (24 atoms, 12 k-points) to 28 s (40 atoms, 12 k-points) on 4 vCPUs (AMD EPYC), summing to 38 min.", "r²SCAN single point, 2 runs (40 atoms, 16 k-points): 10 to 11 s each on 16 vCPUs (AMD EPYC).", "r²SCAN DFPT permittivity and Born charges with their ground state (8 atoms, 147 k-points, further k-points of its own for the field's response): 18 s on 4 vCPUs (AMD EPYC).", "phono3py and FourPhonon, phonon Boltzmann transport with three-phonon scattering and randomly sampled four-phonon processes, after a fit of force constants to given forces (8 atoms, 1,210 three-phonon q-points): 2.8 min on 16 vCPUs (AMD EPYC).", "Together these used 3.4 vCPU-hours."]}}